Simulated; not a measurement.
{"formula": "Ge3As2Te6", "space_group": "R3m", "property": "relaxed structure and formation energy", "method": {"name": "r²SCAN+rVV10", "program": "dft", "known_error": "On layered crystals in our tests, it missed measured formation enthalpies by 0.08 eV per atom and volumes by 1.9% on average. Its competing phases and elements may have used one too. Put on one zero, their energies agreed within 0.13 meV per atom in nine of ten, but about one magnetic run in fifty ended in another state."}, "notes": ["A learned potential took the relaxation's first steps, and DFT finished it. No distortion of lower symmetry was looked for, except any that an order of spins or orbitals brings, so the crystal may be unstable against one.", "The values with spin–orbit coupling rest on a further run, with no atom moved. All the others leave it out.", "The hull is built from a list of measured and predicted phases of these elements, in the same method. Most of those were relaxed by a learned potential and then loosely by DFT, which in a few left the potential's cell as it was.", "The states at the Fermi level are averaged over about 0.1 eV.", "A label such as Ge1 counts that element's sites, in the structure's order.", "The formation energy is relative to diamond Ge, grey As and trigonal Te."], "structure": {"cell": {"a": 4.1, "c": 62.439}, "sites": [["Ge", "3a", 0, 0, 0], ["Ge", "3a", 0, 0, 0.0969], ["Ge", "3a", 0, 0, 0.2733], ["As", "3a", 0, 0, 0.5476], ["As", "3a", 0, 0, 0.823], ["Te", "3a", 0, 0, 0.1855], ["Te", "3a", 0, 0, 0.3565], ["Te", "3a", 0, 0, 0.4644], ["Te", "3a", 0, 0, 0.6303], ["Te", "3a", 0, 0, 0.7403], ["Te", "3a", 0, 0, 0.9065]], "relaxed_in": "r²SCAN+rVV10", "before_relaxation": {"source": "a calculated one from the Alexandria database", "space_group": "R3m", "cell": {"a": 4.154, "c": 63.362}, "sites": [["Ge", "3a", 0, 0, 0], ["Ge", "3a", 0, 0, 0.0972], ["Ge", "3a", 0, 0, 0.2736], ["As", "3a", 0, 0, 0.5477], ["As", "3a", 0, 0, 0.8235], ["Te", "3a", 0, 0, 0.1859], ["Te", "3a", 0, 0, 0.3563], ["Te", "3a", 0, 0, 0.4655], ["Te", "3a", 0, 0, 0.6304], ["Te", "3a", 0, 0, 0.7407], ["Te", "3a", 0, 0, 0.906]]}}, "values": {"formation_energy_eV_per_atom": -0.02, "energy_above_hull_meV_per_atom": 21, "cohesive_energy_eV_per_atom": 3.05, "band_gap_eV": 0.0, "states_at_fermi_level_per_eV_per_atom": 0.08, "unenhanced_sommerfeld_coefficient_mJ_per_K2_per_mol_of_atoms": 0.18, "density_g_per_cm3": 6.21, "volume_Å3_per_atom": 27.55, "magnetic_order": "none", "formation_energy_with_spin_orbit_eV_per_atom": -0.017, "band_gap_with_spin_orbit_eV": 0.0, "states_at_fermi_level_with_spin_orbit_per_eV_per_atom": 0.05, "dimensions_of_bonding": 2, "is_polar": true, "nearest_neighbours_Å": {"Ge–Te": 2.77, "As–Te": 2.84}, "neighbours": {"Ge1": "6 Te (3 at 2.77 and 3 at 3.28 Å)", "Ge2 and Ge3": "6 Te (3 at 2.78 to 2.79 and 3 at 3.16 to 3.19 Å)", "As1 and As2": "6 Te at 2.84 to 2.99 Å", "Te1": "6 As (3 at 2.97 and 3 at 2.99 Å)", "Te2 and Te5": "3 Ge at 2.77 to 2.78 Å", "Te3 and Te6": "3 As at 2.84 to 2.86 Å and 3 Ge at 3.16 to 3.19 Å", "Te4": "6 Ge (3 at 2.79 and 3 at 3.28 Å)"}, "lowest_mixture_of_other_formulas": [{"formula": "GeTe", "space_group": "R-3m", "share_of_atoms": 0.364, "formation_energy_eV_per_atom": -0.069, "structure_is_from": "Alexandria"}, {"formula": "Te", "share_of_atoms": 0.364}, {"formula": "GeAs2", "space_group": "Pbam", "share_of_atoms": 0.273, "formation_energy_eV_per_atom": -0.059, "structure_is_from": "the Materials Project"}], "energy_above_that_mixture_meV_per_atom": 21}, "measured": ["Measured on Ge3As2Te6 (trigonal, R-3m): density 6.29 g/cm³ (X-ray density)."], "notes_on_the_results": {"notes": ["Through its 6 As, Te1 shares edges with 12 Te, and corners with 6 Te (Te–As–Te 176 to 177°). Through their 3 As, Te3 and Te6 each share edges with 3 Te, and corners with 9 Te (Te–As–Te 92 to 177°). That count leaves out Ge.", "The strongest bonds, judged by their lengths, form layers, and the shortest contact between those is Ge–Te at 3.28 Å.", "Another structure of this formula, one from the Materials Project in space group R-3m, lies 13 meV per atom above the crystal.", "No moments survive from a start with parallel spins.", "It has no gap, as the valence and conduction bands overlap, by at least 0.26 eV.", "With spin–orbit coupling it has no gap, as the valence and conduction bands touch. Without it there is none, as they overlap by at least 0.26 eV."]}, "run_times": {"relaxation_and_ground_state": ["The learned potential PET-MAD, first guess at the structure, which DFT may not use (11 atoms): 18 s on 4 vCPUs (AMD EPYC).", "r²SCAN+rVV10 single point, 2 runs (11 atoms): 15 s (169 k-points, light settings) and 26 s (49 k-points, spin-polarised) on 4 vCPUs (AMD EPYC).", "r²SCAN+rVV10 single point (11 atoms, 169 k-points, spin-polarised, light settings): 10 s on 16 vCPUs (AMD EPYC).", "r²SCAN+rVV10 relaxation, 2 runs (11 atoms): 19 s (169 k-points, 7 steps) and 19 s (361 k-points, 5 steps) on 16 vCPUs (AMD EPYC).", "r²SCAN+rVV10 single point with band energies, 3 runs (11 atoms, 196 k-points): from 10 s (bands at 24 k-points) to 41 s (bands at 267 k-points) on 16 vCPUs (AMD EPYC), summing to 84 s.", "r²SCAN+rVV10 single point with band energies (11 atoms, 196 k-points, bands at 11 k-points): 29 s on 4 vCPUs (AMD EPYC).", "r²SCAN+rVV10 single point with density of states (11 atoms, 64 k-points, 512-point k-mesh for the density of states): 8 s on 16 vCPUs (AMD EPYC).", "r²SCAN+rVV10+SOC single point with density of states (11 atoms, 64 k-points, 512-point k-mesh for the density of states): 97 s on 16 vCPUs (AMD EPYC).", "r²SCAN+rVV10+SOC single point with band energies (11 atoms, 64 k-points, bands at 10 k-points): 20 s on 16 vCPUs (AMD EPYC).", "Together these used 74 vCPU-minutes."]}}